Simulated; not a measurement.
{"series": "recombinative desorption, as the reaction changes (crystal: Si; face: (111)-2×2 with adatoms; cover of the other sites: none; site: an adatom and the nearest rest atom; site's atoms: Ge and Ge)", "what_changes": "the reaction", "about": "These values are gathered from the members' own records, and the series may have further members that aren't given here. A pair of members is compared in the methods that have both. The methods disagree on it if two put it in opposite orders, each by more than any stated margin, and it's otherwise too close to tell if one is within that margin. Signs are counted likewise. A percentage is null where the mean size is within the margin. Agreement between methods doesn't show that they're right.", "quantities": [{"quantity": "the barrier from the lowest earlier minimum on the surface to the saddle, in eV", "methods_and_checks": ["Plane-wave PAW DFT on slabs in the DFT code, with no zero-point terms. A learned potential proposed the structures, r²SCAN+rVV10 converged them, and any other method is a single point on those. This sort of step missed our check against measurements. Against 6 measured barriers to the desorption of H₂ from Si, Ge and diamond, and of HCl and HBr from Ge, with zero-point terms added and the lowest of our mechanisms for each, r²SCAN+rVV10 was off by 0.33 eV on average (15% of their mean size), and too high in 4. On the same structures the error was 0.34 eV (15%) in HSE06-D3(BJ), 0.43 eV (19%) in rev-vdW-DF2, 0.49 eV (21%) in RPBE. Of 8 differences over 0.3 eV between those cases, r²SCAN+rVV10 had the right sign in 8, and was off by 0.63 eV (39%) on average. Most of the references rest on desorption peaks with an assumed prefactor, and are uncertain by about 15%. The largest misses, on diamond, are each for one mechanism. RPBE has no dispersion term, so can put a state that dispersion binds, as it does a large adsorbed molecule, far too high. The methods' agreement is therefore also counted without it."], "members": [{"member": "Cl* + H* → HCl(g), at an adatom and the nearest rest atom (Ge–Cl and Ge–H)", "note": "The program warned of one of its states in HSE06-D3(BJ).", "r²SCAN+rVV10": 1.73, "HSE06-D3(BJ)": 1.84, "rev-vdW-DF2": 1.69, "RPBE": 1.79}, {"member": "F* + H* → HF(g), at an adatom and the nearest rest atom (Ge–F and Ge–H)", "r²SCAN+rVV10": 1.76, "HSE06-D3(BJ)": 1.83, "rev-vdW-DF2": 1.72, "RPBE": 1.83}, {"member": "H* + H* → H₂(g), at an adatom and the nearest rest atom (Ge–H and Ge–H)", "note": "Its own record lists a doubt. The program warned of one of its states in RPBE.", "r²SCAN+rVV10": 1.79, "HSE06-D3(BJ)": 1.78, "rev-vdW-DF2": 1.77, "RPBE": 1.81}, {"member": "I* + H* → HI(g), at an adatom and the nearest rest atom (Ge–I and Ge–H)", "note": "The path rises with no saddle."}], "agreement": {"margin": 0.03, "all methods but RPBE": {"on_each_member's_sign": {"agree": 3, "disagree": 0}, "on_each_pair's_order": {"agree": 0, "disagree": 2, "too_close_to_tell": 1}}, "all methods": {"on_each_member's_sign": {"agree": 3, "disagree": 0}, "on_each_pair's_order": {"agree": 0, "disagree": 2, "too_close_to_tell": 1}}, "HSE06-D3(BJ) against r²SCAN+rVV10": {"on_each_member's_sign": {"agree": 3, "disagree": 0}, "on_each_pair's_order": {"agree": 0, "disagree": 1, "too_close_to_tell": 2}, "mean_difference": 0.0567, "mean_absolute_difference_as_percent_of_the_mean_size": 3.6, "mean_absolute_difference_in_changes_between_members_as_percent_of_their_mean_size": 200.0}, "rev-vdW-DF2 against r²SCAN+rVV10": {"on_each_member's_sign": {"agree": 3, "disagree": 0}, "on_each_pair's_order": {"agree": 1, "disagree": 0, "too_close_to_tell": 2}, "mean_difference": -0.0333, "mean_absolute_difference_as_percent_of_the_mean_size": 1.9, "mean_absolute_difference_in_changes_between_members_as_percent_of_their_mean_size": 33.3}, "RPBE against r²SCAN+rVV10": {"on_each_member's_sign": {"agree": 3, "disagree": 0}, "on_each_pair's_order": {"agree": 0, "disagree": 0, "too_close_to_tell": 3}, "mean_difference": 0.05, "mean_absolute_difference_as_percent_of_the_mean_size": 2.8, "mean_absolute_difference_in_changes_between_members_as_percent_of_their_mean_size": 83.3}}}, {"quantity": "the largest rise on the whole way from the reactants to the products, any desorption included, in eV", "methods_and_checks": ["Plane-wave PAW DFT on slabs in the DFT code, with no zero-point terms. A learned potential proposed the structures, r²SCAN+rVV10 converged them, and any other method is a single point on those. This sort of step missed our check against measurements. Against 6 measured barriers to the desorption of H₂ from Si, Ge and diamond, and of HCl and HBr from Ge, with zero-point terms added and the lowest of our mechanisms for each, r²SCAN+rVV10 was off by 0.33 eV on average (15% of their mean size), and too high in 4. On the same structures the error was 0.34 eV (15%) in HSE06-D3(BJ), 0.43 eV (19%) in rev-vdW-DF2, 0.49 eV (21%) in RPBE. Of 8 differences over 0.3 eV between those cases, r²SCAN+rVV10 had the right sign in 8, and was off by 0.63 eV (39%) on average. Most of the references rest on desorption peaks with an assumed prefactor, and are uncertain by about 15%. The largest misses, on diamond, are each for one mechanism. RPBE has no dispersion term, so can put a state that dispersion binds, as it does a large adsorbed molecule, far too high. The methods' agreement is therefore also counted without it."], "members": [{"member": "Cl* + H* → HCl(g), at an adatom and the nearest rest atom (Ge–Cl and Ge–H)", "note": "The program warned of one of its states in HSE06-D3(BJ).", "r²SCAN+rVV10": 1.73, "HSE06-D3(BJ)": 1.84, "rev-vdW-DF2": 1.69, "RPBE": 1.79}, {"member": "F* + H* → HF(g), at an adatom and the nearest rest atom (Ge–F and Ge–H)", "r²SCAN+rVV10": 1.76, "HSE06-D3(BJ)": 1.83, "rev-vdW-DF2": 1.72, "RPBE": 1.83}, {"member": "H* + H* → H₂(g), at an adatom and the nearest rest atom (Ge–H and Ge–H)", "note": "Its own record lists a doubt. The program warned of one of its states in RPBE.", "r²SCAN+rVV10": 1.79, "HSE06-D3(BJ)": 1.78, "rev-vdW-DF2": 1.77, "RPBE": 1.81}, {"member": "I* + H* → HI(g), at an adatom and the nearest rest atom (Ge–I and Ge–H)", "note": "No saddle was found.", "r²SCAN+rVV10": 1.94, "HSE06-D3(BJ)": 2.08, "rev-vdW-DF2": 1.65, "RPBE": 1.44}], "agreement": {"margin": 0.03, "all methods but RPBE": {"on_each_member's_sign": {"agree": 4, "disagree": 0}, "on_each_pair's_order": {"agree": 0, "disagree": 5, "too_close_to_tell": 1}}, "all methods": {"on_each_member's_sign": {"agree": 4, "disagree": 0}, "on_each_pair's_order": {"agree": 0, "disagree": 5, "too_close_to_tell": 1}}, "HSE06-D3(BJ) against r²SCAN+rVV10": {"on_each_member's_sign": {"agree": 4, "disagree": 0}, "on_each_pair's_order": {"agree": 3, "disagree": 1, "too_close_to_tell": 2}, "mean_difference": 0.0775, "mean_absolute_difference_as_percent_of_the_mean_size": 4.6, "mean_absolute_difference_in_changes_between_members_as_percent_of_their_mean_size": 74.2}, "rev-vdW-DF2 against r²SCAN+rVV10": {"on_each_member's_sign": {"agree": 4, "disagree": 0}, "on_each_pair's_order": {"agree": 1, "disagree": 3, "too_close_to_tell": 2}, "mean_difference": -0.0975, "mean_absolute_difference_as_percent_of_the_mean_size": 5.4, "mean_absolute_difference_in_changes_between_members_as_percent_of_their_mean_size": 122.7}, "RPBE against r²SCAN+rVV10": {"on_each_member's_sign": {"agree": 4, "disagree": 0}, "on_each_pair's_order": {"agree": 0, "disagree": 3, "too_close_to_tell": 3}, "mean_difference": -0.0875, "mean_absolute_difference_as_percent_of_the_mean_size": 9.0, "mean_absolute_difference_in_changes_between_members_as_percent_of_their_mean_size": 265.2}}}, {"quantity": "the reaction energy, in eV", "methods_and_checks": ["Plane-wave PAW DFT on slabs in the DFT code, with no zero-point terms. A learned potential proposed the structures, r²SCAN+rVV10 converged them, and any other method is a single point on those. This sort of step missed our check against measurements. Against 6 measured barriers to the desorption of H₂ from Si, Ge and diamond, and of HCl and HBr from Ge, with zero-point terms added and the lowest of our mechanisms for each, r²SCAN+rVV10 was off by 0.33 eV on average (15% of their mean size), and too high in 4. On the same structures the error was 0.34 eV (15%) in HSE06-D3(BJ), 0.43 eV (19%) in rev-vdW-DF2, 0.49 eV (21%) in RPBE. Of 8 differences over 0.3 eV between those cases, r²SCAN+rVV10 had the right sign in 8, and was off by 0.63 eV (39%) on average. Most of the references rest on desorption peaks with an assumed prefactor, and are uncertain by about 15%. The largest misses, on diamond, are each for one mechanism. RPBE has no dispersion term, so can put a state that dispersion binds, as it does a large adsorbed molecule, far too high. The methods' agreement is therefore also counted without it."], "members": [{"member": "Cl* + H* → HCl(g), at an adatom and the nearest rest atom (Ge–Cl and Ge–H)", "r²SCAN+rVV10": 1.65, "HSE06-D3(BJ)": 1.71, "rev-vdW-DF2": 1.37, "RPBE": 1.2}, {"member": "F* + H* → HF(g), at an adatom and the nearest rest atom (Ge–F and Ge–H)", "r²SCAN+rVV10": 1.38, "HSE06-D3(BJ)": 1.33, "rev-vdW-DF2": 1.09, "RPBE": 0.95}, {"member": "H* + H* → H₂(g), at an adatom and the nearest rest atom (Ge–H and Ge–H)", "note": "Its own record lists a doubt.", "r²SCAN+rVV10": 0.83, "HSE06-D3(BJ)": 0.96, "rev-vdW-DF2": 0.51, "RPBE": 0.45}, {"member": "I* + H* → HI(g), at an adatom and the nearest rest atom (Ge–I and Ge–H)", "r²SCAN+rVV10": 1.94, "HSE06-D3(BJ)": 2.08, "rev-vdW-DF2": 1.65, "RPBE": 1.44}], "agreement": {"margin": 0.03, "all methods but RPBE": {"on_each_member's_sign": {"agree": 4, "disagree": 0}, "on_each_pair's_order": {"agree": 6, "disagree": 0}}, "all methods": {"on_each_member's_sign": {"agree": 4, "disagree": 0}, "on_each_pair's_order": {"agree": 6, "disagree": 0}}, "HSE06-D3(BJ) against r²SCAN+rVV10": {"on_each_member's_sign": {"agree": 4, "disagree": 0}, "on_each_pair's_order": {"agree": 6, "disagree": 0}, "mean_difference": 0.07, "mean_absolute_difference_as_percent_of_the_mean_size": 6.6, "mean_absolute_difference_in_changes_between_members_as_percent_of_their_mean_size": 17.8}, "rev-vdW-DF2 against r²SCAN+rVV10": {"on_each_member's_sign": {"agree": 4, "disagree": 0}, "on_each_pair's_order": {"agree": 6, "disagree": 0}, "mean_difference": -0.295, "mean_absolute_difference_as_percent_of_the_mean_size": 20.3, "mean_absolute_difference_in_changes_between_members_as_percent_of_their_mean_size": 3.3}, "RPBE against r²SCAN+rVV10": {"on_each_member's_sign": {"agree": 4, "disagree": 0}, "on_each_pair's_order": {"agree": 6, "disagree": 0}, "mean_difference": -0.44, "mean_absolute_difference_as_percent_of_the_mean_size": 30.3, "mean_absolute_difference_in_changes_between_members_as_percent_of_their_mean_size": 10.6}}}]}